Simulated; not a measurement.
{"case": "O as an interstitial at the interface of NiSi₂(111) on Si(111), type A", "method": "The results below are calculated by density functional theory, and not measured. Each follows the name of its functional. The learned potential PET-MAD relaxed 156 starting structures. From its lowest, the roomiest holes and displacements of the best, r²SCAN in our DFT code (PAW, 500 eV, Gaussian smearing of 0.1 eV) relaxed 25 to 0.02 eV/Å on a shifted 3×3 k-mesh, and gave the listed sites' values on 6×6. The slab has a dipole correction. Its two ends are held, at the distance that PET-MAD's relaxation or else the clean cell gave, unless r²SCAN's stress across it was over 0.3 GPa and so reset that. HSE06, also in our DFT code, ran on the whole cell at r²SCAN's structures. Its value is its difference from r²SCAN on 4×4, added to r²SCAN's. Taking that on 3×3 instead moves the energies and shifts that are given by up to 0.04 eV. For 4 of HSE06's sites our DFT code warned that a state with a gap or unpaired electrons might lie lower, which wasn't pursued. Band edges are the bulk crystal's in the same functional, placed in the cell by the potential at its atoms. For the lower density, only each region's lowest site, and any undistorted rival of a distorted one, were relaxed again by r²SCAN in a wider cell, with spin where they had it and values on 3×3. The meshes leave a change of under about 0.03 eV between the densities unresolved. A site has spin only where a moment is given. Nothing has spin–orbit coupling.", "check_against_measurements": "This method failed its check against measurements: r²SCAN missed 14 segregation and partition energies at silicides and germanides by 0.46 eV (root mean square), against 0.28 eV for guessing zero, though nearly all of those rest on one study each and about half weren't at equilibrium. Its shifts at the lowest site missed 22 measured changes in the effective barrier, mostly at unknown densities of dopant, by 0.26 eV, against 0.29 eV for guessing no change, and had the right sign for only 11 of the 15 that were 0.1 eV or more. No measurement tested the segregation energy from the semiconductor's interior, which site is lowest, the barriers themselves, or any value in HSE06 or at the lower density.", "numerical_checks": "In 24 cases at contacts, r²SCAN single points in VASP came within 0.08 eV of our DFT code's for one segregation energy each and any shift, and a finer k-mesh moved those by up to 0.04 eV. A longer search found no lower site for that energy but for a form of Se in Si that only a dense sheet can take. A slab thinner by a fifth moved four dopants' energies at one contact by up to 0.07 eV from the semiconductor's interior and 0.13 eV from the metal's.", "limits": "This is one ordered interface at 0 K, with one dopant atom in each cell. It has no steps, dislocations, vacancies, clusters or second phases, which can dominate a real sample, and nothing tests whether so much of the dopant would dissolve.", "interface": "Calculated figures here are r²SCAN's, unless another method is named. NiSi₂ (fluorite type, space group Fm-3m, with a = 5.39 Å before straining) is laid with its (111) face on Si(111), and its [1 0 −1] direction along the semiconductor's [1 0 −1]. The semiconductor has r²SCAN's own lattice, and the contact is strained to fit it, by +1.1% both along that direction and across it. That leaves it under a mean tension of 2.3 GPa, which a relaxed film lacks. That stress lowers a dopant's energy inside the contact by about 0.07 eV for each 5 Å³ that it adds, and does the opposite for one that shrinks the crystal. The Si ends in a plane of 4 Si. The next plane has 4 Si, and the one over it 4 Ni. The bonds from the semiconductor to the contact, up to 1.2 times the sum of the covalent radii, are 4 Si–Si of 2.34 Å. In type A the two crystals have the same orientation. Each Ni atom at the interface has seven Si neighbours. The slab has 29 Å of the semiconductor under 14 Å of the contact. The contact's far face is held on the strained crystal's sites, and is bare. Hydrogen closes every bond of the semiconductor's far face. The learned potential PET-MAD searched over where each crystal ends and how the two lie, with single atoms of Ni and Si added or removed, and r²SCAN relaxed 3 of its lowest structures. The lowest of those was taken. Short anneals with that potential then found no lower arrangement of the same atoms. The search may have missed a lower structure, and kept only abrupt ones, so any mixing or further reaction of the two crystals is left out. The structure wasn't compared with a measured one.", "definitions": "The segregation energy is that of the cell with O on the lowest site found at the interface, less that with it on the lowest found in one side's interior, both as an interstitial. It is negative where the dopant prefers the interface, which reaches from about 3.1 Å under the boundary to 3.4 Å over it. The boundary is the height at which Si, below, meets NiSi₂. The energies in sites count from that lowest site at the interface. Every cell is neutral and has one dopant, so in an interior too the dopants form a sheet. Its carriers can pass to the other side, 1 to 2 nm away, so that reference isn't a bulk crystal's at a set Fermi level. The shift is the doped cell's barrier for electrons less the clean cell's, from the electrostatic potential at the deep atoms of each side, so that it includes any band bending in the first 1 to 2 nm. The barrier for holes changes by as much the other way. A barrier lies between the Fermi level and a band edge of bulk Si, and is negative where the Fermi level is in that band. O was also tried in place of Ni or Si, with DFT only where the potential put that near the lowest. Sites that replace different atoms are compared at the chemical potentials that the crystals Si and NiSi₂ set.", "dopant_density_in_1e14_per_cm2": 1.95, "segregation_energy_eV": {"from the interior of Si": {"r2SCAN": 0.07, "HSE06": 0.06}, "from the interior of NiSi₂": {"r2SCAN": -1.45, "HSE06": -1.44}}, "electron_barrier_shift_eV": {"r2SCAN": 0.07, "HSE06": 0.06}, "lowest_site_at_the_interface": {"relaxed_in": "r2SCAN", "place": "the interface", "sort": "as an interstitial", "height_over_the_boundary_A": -3.2, "neighbours": "2 Si at 1.61 to 1.62 Å"}, "partition_energy_eV": {"inside NiSi₂ less inside Si": {"r2SCAN": 1.53, "HSE06": 1.5}}, "barriers_eV": {"r2SCAN": {"clean": {"for electrons": 0.53, "for holes": 0.25}, "doped": {"for electrons": 0.6, "for holes": 0.18}}, "HSE06": {"clean": {"for electrons": 0.71, "for holes": 0.44}, "doped": {"for electrons": 0.77, "for holes": 0.38}}}, "at_a_lower_density_in_r2SCAN": {"dopant_density_in_1e14_per_cm2": 0.49, "segregation_energy_eV": {"from the interior of Si": 0.08, "from the interior of NiSi₂": -1.41}, "electron_barrier_shift_eV": 0.02, "neighbours_at_the_interface": "2 Si at 1.61 Å"}, "sites": [{"relaxed_in": "r2SCAN", "place": "the interior of Si", "sort": "as an interstitial", "height_over_the_boundary_A": -12.6, "neighbours": "2 Si at 1.61 Å", "counts_as_the_interface": false, "energy_eV": {"r2SCAN": -0.07, "HSE06": -0.06}}, {"relaxed_in": "r2SCAN", "place": "the interface", "sort": "as an interstitial", "height_over_the_boundary_A": -3.2, "neighbours": "2 Si at 1.61 to 1.62 Å", "counts_as_the_interface": true, "energy_eV": {"r2SCAN": 0.0, "HSE06": 0.0}, "electron_barrier_shift_eV": {"r2SCAN": 0.07, "HSE06": 0.06}}, {"relaxed_in": "r2SCAN", "place": "the interface", "sort": "as an interstitial", "height_over_the_boundary_A": -1.8, "neighbours": "2 Si at 1.63 Å", "counts_as_the_interface": true, "energy_eV": {"r2SCAN": 0.26}, "electron_barrier_shift_eV": {"r2SCAN": 0.06}}, {"relaxed_in": "r2SCAN", "place": "the interface", "sort": "as an interstitial", "height_over_the_boundary_A": -0.1, "neighbours": "2 Si at 1.59 to 1.62 Å", "counts_as_the_interface": true, "energy_eV": {"r2SCAN": 0.06, "HSE06": 0.05}, "electron_barrier_shift_eV": {"r2SCAN": 0.11, "HSE06": 0.13}}, {"relaxed_in": "r2SCAN", "place": "the interface", "sort": "as an interstitial", "height_over_the_boundary_A": 0.5, "neighbours": "1 Si at 1.64 Å and 1 Ni at 1.88 Å", "counts_as_the_interface": true, "energy_eV": {"r2SCAN": 1.51}, "electron_barrier_shift_eV": {"r2SCAN": 0.18}}, {"relaxed_in": "r2SCAN", "place": "the interior of NiSi₂", "sort": "as an interstitial", "height_over_the_boundary_A": 6.7, "neighbours": "2 Si at 1.67 Å and 1 Ni at 1.91 Å", "counts_as_the_interface": false, "energy_eV": {"r2SCAN": 1.45, "HSE06": 1.44}}, {"relaxed_in": "r2SCAN", "place": "the interior of NiSi₂", "sort": "as an interstitial", "height_over_the_boundary_A": 9.8, "neighbours": "2 Si at 1.67 Å and 1 Ni at 1.89 Å", "counts_as_the_interface": false, "energy_eV": {"r2SCAN": 1.55}}], "change_in_an_electrons_potential_energy": {"about": "In r²SCAN, with the dopant on that lowest site: the median over the other atoms in slices of 4 Å, against the deep atoms of Si.", "height_over_the_boundary_A": [-30, -27, -22, -17, -14, -10, -6, -2, 2, 6, 10, 14], "eV": [0.0, 0.0, 0.0, 0.0, 0.0, -0.02, -0.02, -0.09, -0.05, -0.07, -0.07, -0.07]}, "structures": {"about": "Cartesian positions in Å, both relaxed in r²SCAN. The doped one has the lowest site at the interface, and began from PET-MAD's relaxed structure. Atoms count from 1.", "cell": [[7.6993, 0.0, 0.0], [-3.8496, 6.6678, 0.0], [0.0, 0.0, 59.6805]], "boundary_z": 38.21, "held_atoms": [1, 2, 8, 9, 15, 16, 22, 23, 29, 30, 31, 32, 117, 119, 120, 125, 127, 128, 133, 135, 136, 141, 143, 144], "clean": ["Si -1.917 3.330 7.995", "Si 0.008 4.442 8.755", "Si 0.009 4.441 11.109", "Si 1.934 5.553 11.896", "Si 1.935 5.552 14.252", "Si -3.840 6.664 15.038", "Si -3.839 6.663 17.395", "Si -3.842 6.665 7.995", "Si 1.932 1.108 8.755", "Si 1.934 1.107 11.109", "Si 3.859 2.219 11.896", "Si 3.860 2.219 14.252", "Si -1.915 3.330 15.038", "Si -1.914 3.330 17.395", "Si 1.932 3.331 7.995", "Si 3.857 4.442 8.754", "Si 3.859 4.441 11.109", "Si -1.916 5.553 11.896", "Si -1.915 5.552 14.252", "Si 0.010 6.664 15.038", "Si 0.011 6.664 17.395", "Si 0.008 6.664 7.995", "Si 5.782 1.108 8.755", "Si 5.784 1.107 11.109", "Si 0.009 2.219 11.896", "Si 0.010 2.218 14.252", "Si 1.935 3.330 15.038", "Si 1.936 3.330 17.395", "H -1.917 3.330 6.500", "H -3.842 6.665 6.500", "H 1.932 3.330 6.500", "H 0.008 6.664 6.500", "Si 1.935 1.107 18.181", "Si 1.936 1.107 20.538", "Si 3.861 2.218 21.324", "Si 3.862 2.218 23.681", "Si -1.913 3.329 24.467", "Si -1.912 3.329 26.825", "Si 0.013 4.441 27.611", "Si 0.014 4.440 29.968", "Si 1.938 5.552 30.753", "Si 0.011 4.441 18.181", "Si 0.012 4.441 20.538", "Si 1.936 5.552 21.324", "Si 1.937 5.552 23.681", "Si -3.837 6.663 24.467", "Si -3.837 6.663 26.825", "Si 1.937 1.107 27.610", "Si 1.939 1.106 29.968", "Si 3.863 2.218 30.753", "Si 5.785 1.107 18.181", "Si 5.786 1.107 20.538", "Si 0.011 2.218 21.324", "Si 0.012 2.218 23.681", "Si 1.937 3.329 24.467", "Si 1.938 3.329 26.825", "Si 3.862 4.441 27.610", "Si 3.863 4.440 29.968", "Si -1.912 5.552 30.753", "Si 3.860 4.441 18.181", "Si 3.861 4.441 20.538", "Si -1.914 5.552 21.324", "Si -1.912 5.552 23.681", "Si 0.012 6.663 24.467", "Si 0.013 6.663 26.825", "Si 5.787 1.107 27.610", "Si 5.788 1.106 29.968", "Si 0.013 2.218 30.753", "Si 1.939 5.551 33.111", "Si -3.836 6.663 33.896", "Si -3.832 6.661 36.256", "Si 1.942 1.105 37.035", "Si 1.973 1.087 39.379", "Si 3.864 2.217 33.111", "Si -1.912 3.329 33.896", "Si -1.907 3.327 36.256", "Si 0.017 4.439 37.035", "Si 0.048 4.421 39.379", "Si -1.911 5.551 33.111", "Si 0.013 6.663 33.896", "Si 0.018 6.661 36.256", "Si 5.791 1.105 37.035", "Si 5.822 1.087 39.379", "Si 0.014 2.218 33.111", "Si 1.938 3.329 33.896", "Si 1.943 3.327 36.256", "Si 3.866 4.439 37.035", "Ni -1.877 5.532 40.201", "Si -1.860 5.523 42.435", "Si 1.974 3.309 40.756", "Ni -3.786 6.634 43.185", "Si -3.802 6.644 45.497", "Si 0.060 4.414 43.909", "Ni 0.047 2.198 40.202", "Si 0.064 2.189 42.435", "Si 0.049 6.643 40.756", "Ni -1.861 3.300 43.185", "Si -1.877 3.310 45.497", "Si 1.985 1.080 43.909", "Ni 1.972 5.532 40.202", "Si 1.989 5.523 42.435", "Si -1.876 3.309 40.756", "Ni 0.064 6.634 43.185", "Si 0.048 6.644 45.497", "Si 3.910 4.414 43.909", "Ni 3.897 2.198 40.201", "Si 3.914 2.189 42.435", "Si -3.801 6.642 40.756", "Ni 1.989 3.301 43.185", "Si 1.973 3.310 45.497", "Si 5.835 1.080 43.909", "Si 3.898 4.421 39.379", "Ni 5.818 1.090 46.246", "Si 5.796 1.103 48.575", "Si -1.885 5.537 47.013", "Ni 3.867 2.217 49.332", "Si 3.862 2.220 51.662", "Si -3.835 6.663 50.129", "Ni 1.937 3.331 52.422", "Si 5.787 1.108 53.181", "Ni 3.893 4.424 46.246", "Si 3.871 4.437 48.575", "Si 0.040 2.203 47.013", "Ni 1.942 5.551 49.332", "Si 1.937 5.554 51.662", "Si -1.910 3.330 50.129", "Ni 0.012 6.665 52.422", "Si 3.862 4.442 53.181", "Ni 1.968 1.090 46.246", "Si 1.947 1.103 48.575", "Si 1.964 5.537 47.013", "Ni 0.017 2.217 49.332", "Si 0.013 2.220 51.662", "Si 0.015 6.663 50.129", "Ni -1.912 3.331 52.422", "Si 1.937 1.108 53.181", "Ni 0.044 4.424 46.246", "Si 0.022 4.437 48.575", "Si 3.889 2.203 47.013", "Ni -1.908 5.551 49.332", "Si -1.912 5.554 51.662", "Si 1.940 3.330 50.129", "Ni -3.837 6.665 52.422", "Si 0.012 4.442 53.181"], "doped": ["Si -1.917 3.330 7.707", "Si 0.008 4.442 8.466", "Si 0.009 4.440 10.821", "Si 1.934 5.552 11.609", "Si 1.935 5.551 13.966", "Si -3.840 6.662 14.750", "Si -3.838 6.661 17.107", "Si -3.842 6.665 7.707", "Si 1.932 1.108 8.466", "Si 1.934 1.106 10.822", "Si 3.858 2.218 11.610", "Si 3.860 2.217 13.968", "Si -1.915 3.329 14.754", "Si -1.913 3.328 17.112", "Si 1.932 3.331 7.707", "Si 3.857 4.442 8.466", "Si 3.859 4.440 10.822", "Si -1.916 5.552 11.608", "Si -1.914 5.551 13.966", "Si 0.010 6.662 14.754", "Si 0.011 6.661 17.112", "Si 0.008 6.664 7.707", "Si 5.782 1.108 8.466", "Si 5.783 1.107 10.822", "Si 0.009 2.218 11.609", "Si 0.010 2.218 13.966", "Si 1.934 3.329 14.754", "Si 1.935 3.328 17.112", "H -1.917 3.330 6.212", "H -3.842 6.665 6.212", "H 1.932 3.330 6.212", "H 0.008 6.664 6.212", "Si 1.935 1.104 17.897", "Si 1.935 1.103 20.254", "Si 3.862 2.215 21.030", "Si 3.864 2.214 23.383", "Si -1.918 3.323 24.183", "Si -1.920 3.320 26.539", "Si 0.016 4.435 27.272", "Si 0.020 4.434 29.604", "Si 1.908 5.529 30.460", "Si 0.011 4.439 17.902", "Si 0.012 4.438 20.262", "Si 1.938 5.550 21.046", "Si 1.940 5.550 23.406", "Si -3.837 6.660 24.204", "Si -3.836 6.659 26.569", "Si 1.942 1.105 27.351", "Si 1.945 1.104 29.718", "Si 3.863 2.213 30.539", "Si 5.787 1.104 17.896", "Si 5.789 1.103 20.253", "Si 0.012 2.214 21.047", "Si 0.013 2.212 23.407", "Si 1.945 3.322 24.180", "Si 1.950 3.318 26.535", "Si 3.863 4.432 27.351", "Si 3.865 4.428 29.718", "Si -1.873 5.525 30.449", "Si 3.861 4.440 17.896", "Si 3.862 4.440 20.254", "Si -1.914 5.550 21.047", "Si -1.914 5.550 23.407", "Si 0.013 6.667 24.182", "Si 0.014 6.670 26.538", "Si 5.784 1.105 27.353", "Si 5.782 1.105 29.720", "Si 0.014 2.251 30.457", "Si 1.885 5.516 32.817", "Si -3.831 6.655 33.323", "Si -3.830 6.654 36.550", "Si 1.995 1.132 37.061", "Si 2.011 1.099 39.396", "Si 3.862 2.212 32.918", "Si -1.916 3.323 33.724", "Si -1.906 3.325 36.139", "Si 0.016 4.433 36.948", "Si 0.051 4.416 39.316", "Si -1.855 5.512 32.800", "Si 0.010 6.660 33.725", "Si 0.013 6.651 36.141", "Si 5.736 1.130 37.045", "Si 5.798 1.099 39.387", "Si 0.012 2.273 32.811", "Si 1.940 3.320 33.728", "Si 1.937 3.322 36.143", "Si 3.864 4.369 37.056", "Ni -1.867 5.525 40.190", "Si -1.852 5.517 42.426", "Si 1.971 3.309 40.759", "Ni -3.781 6.631 43.169", "Si -3.799 6.642 45.488", "Si 0.068 4.409 43.915", "Ni 0.053 2.198 40.184", "Si 0.070 2.187 42.422", "Si 0.056 6.626 40.762", "Ni -1.848 3.299 43.192", "Si -1.870 3.309 45.501", "Si 1.988 1.073 43.905", "Ni 1.973 5.524 40.183", "Si 1.993 5.518 42.421", "Si -1.859 3.309 40.762", "Ni 0.071 6.624 43.191", "Si 0.052 6.638 45.500", "Si 3.916 4.414 43.905", "Ni 3.906 2.193 40.258", "Si 3.923 2.183 42.473", "Si -3.796 6.638 40.727", "Ni 1.991 3.298 43.187", "Si 1.975 3.308 45.498", "Si 5.844 1.074 43.906", "Si 3.904 4.380 39.393", "Ni 5.823 1.087 46.243", "Si 5.798 1.102 48.573", "Si -1.881 5.535 47.014", "Ni 3.867 2.216 49.328", "Si 3.862 2.220 51.662", "Si -3.833 6.662 50.130", "Ni 1.937 3.331 52.422", "Si 5.787 1.108 53.181", "Ni 3.898 4.424 46.241", "Si 3.873 4.437 48.573", "Si 0.043 2.200 47.014", "Ni 1.945 5.551 49.332", "Si 1.937 5.554 51.662", "Si -1.909 3.328 50.129", "Ni 0.012 6.665 52.422", "Si 3.862 4.442 53.181", "Ni 1.970 1.086 46.241", "Si 1.947 1.101 48.572", "Si 1.970 5.536 47.014", "Ni 0.019 2.215 49.332", "Si 0.013 2.220 51.662", "Si 0.016 6.663 50.129", "Ni -1.912 3.331 52.422", "Si 1.937 1.108 53.181", "Ni 0.049 4.421 46.252", "Si 0.024 4.435 48.579", "Si 3.893 2.201 47.009", "Ni -1.906 5.550 49.332", "Si -1.912 5.554 51.662", "Si 1.941 3.329 50.129", "Ni -3.837 6.665 52.422", "Si 0.012 4.442 53.181", "O -3.786 6.648 34.935"]}, "run_times": ["r²SCAN relaxation in our DFT code, 32 runs (144 to 145 atoms): 95 to 399 s each on 16 vCPUs (AMD EPYC).", "search of the dopant's sites with the learned potential PET-MAD (144 atoms): 959 s on 16 vCPUs (AMD EPYC).", "r²SCAN single point in our DFT code, 22 runs (2 to 145 atoms): 3 to 407 s each on 16 vCPUs (AMD EPYC, Intel Xeon).", "HSE06 single point in our DFT code, 10 runs (144 to 145 atoms): 211 to 372 s each on 32 vCPUs (AMD EPYC).", "r²SCAN relaxation in our DFT code, 4 runs (576 to 577 atoms): 600 to 1,130 s each on 60 vCPUs (AMD EPYC, Intel Xeon).", "r²SCAN single point in our DFT code, 4 runs (576 to 577 atoms): 645 to 930 s each on 60 vCPUs (AMD EPYC, Intel Xeon).", "r²SCAN band edges of a bulk crystal in our DFT code, 2 runs (2 atoms): 5 s each on 16 vCPUs (AMD EPYC).", "HSE06 band edges of a bulk crystal in our DFT code (2 atoms): 7 s on 16 vCPUs (AMD EPYC)."]}